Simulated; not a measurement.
{"property": "adsorption energy", "adsorbate": "Hf(MeCp)2Me(OMe)", "adsorbate_name": "methoxo(methyl)bis(methylcyclopentadienyl)hafnium", "adsorbate_formula": "C14H20HfO", "surface": "TiN(111), with a full layer of O in the places of the next N", "series": ["Adsorption of compounds of Hf on TiN(111), with a full layer of O in the places of the next N, changing the ligands", "Adsorption of Hf(MeCp)2Me(OMe) on TiN(111), changing how the surface is ended"], "definition": "The energy of the slab with one adsorbate, less those of the relaxed clean slab and the free adsorbate, so that a negative one means binding. It has no zero-point, thermal or spin–orbit term.", "method": "Plane-wave PAW DFT, with a dipole correction and Gaussian smearing of 0.2 eV, extrapolated to none. r²SCAN+rVV10 relaxed the slabs at a cutoff of 570 eV with a shifted 2×2 mesh, and their energies are single points with a shifted 3×3 mesh. rev-vdW-DF2 and vdW-DF2 each relaxed the lowest structure and its references again, with no search of its own (so a looser form may be lower in it) and with the slab scaled to its own lattice, at 510 eV (570 for vdW-DF2). The free adsorbate is in a box, at Γ with 0.01 eV of smearing, relaxed from a conformer that the learned potential OrbMol chose. The DFT code's cutoffs are the middle of a smooth edge, and its single points have its search for lower electronic states. The slab's runs have no spin.", "slab": "The slab was cut from the bulk crystal, with 7 atomic layers, of which 4 are Ti. The lowest 3 are held at the bulk's places. A held layer of O covers its back. Its pattern was then repeated in a wider cell. Its cell has 76 Ti, 57 N and 38 O, and one adsorbate on one side, which is 0.68 per nm².", "search": "The learned potential PET-MAD with D3 and another learned potential proposed poses from 240 starts and 48 further moves. DFT took a few steps in 14 trials, and went on to relax 3. The search was for the whole molecule, and didn't look for its reactions, whose products may lie much lower. A further search with PET-MAD, from 80 more starts, let the molecule's ligands slip on its metal, and DFT's trials include its best whole poses. Starts were put in contact, so a barrier may lie between the gas and a structure here.", "known_errors": "This sort of face wasn't checked against measurements. On others r²SCAN+rVV10 mostly bound small adsorbates too strongly, with mean errors of 23% for atoms, radicals and CO on bare metals, 31% for other molecules there and 41% on bare conducting compounds. Against the RPA on its own structures, on Cu, Ru, Mo and TiN, r²SCAN+rVV10 bound molecules more strongly by 0.42 eV on average (44%, in 38 cases), and atoms and radicals by 0.45 eV (12%, in 17). rev-vdW-DF2 did so by 21% and 13%. In 70 random cases, two searches that were at least as thorough as this one differed by over 0.05 eV in five (by up to 1.2 eV, or about 50%), and in a sixth only one of them found a minimum with the molecule whole. So a lower structure is missed in a few per cent or more. In 25 cases, 1.3 to 2 times the area moved the energy by 0.02 eV on average (1%), and 0.19 at most. On ten metallic faces two more held layers moved CO's and O's energies by 0.06 eV on average (2%), and by 0.13 at most.", "notes": ["The full, ordered layer is an idealised ending."], "adsorption_energy_eV": {"r²SCAN+rVV10": -1.74, "rev-vdW-DF2": -1.49, "vdW-DF2": -2.1}, "agreement": "The 3 functionals agree on the sign. They span 0.61 eV, or 35% of r²SCAN+rVV10's value.", "in_r²SCAN+rVV10": {"geometry": {"about": "A bond here is a distance within 0.4 Å of the sum of two covalent radii, or 0.3 Å with H.", "binding": "Its O is bonded to 1 Ti of the surface. Within the slab 3 Ti–N bonds opened.", "bonds_to_the_surface": {"adsorbate O (which had bonds to 1 C and 1 Hf) to surface Ti (which had 3 N and 3 O among its neighbours)": {"ang": [1.93], "bond_index_ICOBI": [0.61]}}, "height_of_its_lowest_O_over_the_outermost_O_ang": 2.54, "its_most_changed_bonds_free_and_adsorbed_ang": {"Hf–O": [[1.931, 2.146]], "Hf–C": [[2.53, 2.448], [2.534, 2.466], [2.5, 2.454], [2.529, 2.496]], "C–O": [[1.388, 1.453]]}, "angles_free_and_adsorbed_deg": {"at its bonded O": [[156.0], [121.0]]}, "largest_move_in_the_slab_but_for_H_ang": {"Ti": 1.57}, "shortest_distance_to_its_periodic_images_ang": 6.4}, "parts_of_the_energy_eV": {"straining_the_slab": 1.49, "straining_the_adsorbate": 0.55, "between_its_periodic_images_without_the_slab": -0.01, "joining_the_two_in_those_shapes": -3.77}, "rVV10's_term_within_the_whole_eV": -0.65, "bader_charges_e": {"net_on_the_adsorbate's_atoms": 0.21, "at_its_closest_bonds_before_and_after": {"adsorbate O (which had bonds to 1 C and 1 Hf)": [-1.24, -1.21], "surface Ti (which had 3 N and 3 O among its neighbours)": [2.09, 2.22]}}, "dipole_of_the_free_adsorbate_debye": 1.68, "work_function_clean_and_covered_eV": [5.63, 3.63], "d_band_centre_of_the_clean_site_from_the_fermi_level_eV": {"Ti": 0.69}, "other_relaxed_structures": [{"binding": "Its O is bonded to 1 Ti of the surface. Within the slab 3 Ti–N bonds opened.", "closest_bonds": ["adsorbate O (which had bonds to 1 C and 1 Hf) to surface Ti (which had 3 N and 3 O among its neighbours), 1.94 Å"], "energy_from_the_same_zero_eV": -1.7}, {"binding": "No atom of it is within bonding distance of the surface, and it has no ordinary hydrogen bond.", "energy_from_the_same_zero_eV": -0.81}], "structure": {"about": "In Å, from the slab's nearest atom, with z along the outward normal.", "cell_ang": [[13.02, 0.0, 0.0], [-6.51, 11.276, 0.0], [0.0, 0.0, 33.0]], "adsorbate": ["Hf -0.87 -1.25 3.37", "C -2.96 -0.20 2.45", "C -2.99 0.13 3.82", "C -3.07 1.50 4.40", "C -3.08 -1.09 4.55", "C -3.15 -2.16 3.62", "C -3.05 -1.62 2.32", "H -2.91 0.50 1.63", "H -2.68 1.54 5.41", "H -4.12 1.82 4.43", "H -2.54 2.23 3.79", "H -3.11 -1.18 5.62", "H -3.24 -3.20 3.86", "H -3.08 -2.17 1.39", "C 0.60 -2.95 2.27", "C 1.41 -2.35 3.27", "C 2.66 -1.58 3.01", "C 0.83 -2.67 4.52", "C -0.33 -3.46 4.29", "C -0.47 -3.64 2.89", "H 0.79 -2.91 1.21", "H 3.51 -2.25 2.93", "H 2.87 -0.87 3.82", "H 2.61 -1.02 2.07", "H 1.20 -2.36 5.48", "H -0.98 -3.86 5.05", "H -1.24 -4.19 2.38", "C -0.17 0.00 5.09", "H 0.92 0.07 5.12", "H -0.57 1.02 5.04", "H -0.48 -0.40 6.06", "C 0.38 1.44 2.30", "O 0.01 0.08 1.93", "H 1.10 1.40 3.11", "H -0.51 1.99 2.60", "H 0.83 1.95 1.44"], "nearest_atoms_of_the_slab": ["Ti 0.00 0.00 0.00", "O 2.05 -2.76 -0.62", "O -3.09 -3.35 -0.63", "O 1.37 3.16 -0.61", "O -3.42 -0.39 -0.63", "O -0.70 -1.60 -0.48", "O -0.34 -4.54 -0.64", "O -1.04 1.40 -0.50", "O 1.73 0.20 -0.49", "Ti 0.35 -2.93 -1.67", "Ti -2.38 -1.74 -1.66", "O -3.77 2.58 -0.64", "O 4.46 -0.99 -0.64", "Ti -2.72 1.16 -1.66", "O -5.82 -2.16 -0.64", "Ti -0.32 2.94 -1.65", "Ti 2.36 1.78 -1.66", "Ti -4.79 -3.56 -1.57", "Ti 2.71 -1.18 -1.65", "O 2.40 -5.73 -0.64", "Ti 3.06 -4.12 -1.54", "O -1.37 4.36 -0.64", "O 4.11 1.99 -0.64", "N 0.71 1.64 -2.85", "N -1.76 -0.20 -2.85", "N 1.06 -1.42 -2.85"]}}, "as_the_other_functionals_relaxed_it": {"rev-vdW-DF2": {"lattice_longer_by_percent": 0.1, "bond_from_its_O_to_Ti_ang": 1.95}, "vdW-DF2": {"lattice_longer_by_percent": 2.5, "bond_from_its_O_to_Ti_ang": 1.99}}, "orbital_levels_from_the_vacuum_eV": {"about": "An empty level within 1.2 eV of the vacuum is left out.", "r²SCAN+rVV10": {"free_adsorbate": {"highest_filled": -5.34}}}, "runs_below": "They are those on the slab with its adsorbate, and any that ran out of memory. The references' had like inputs, and are left out with their warnings. The first steps were stopped after six on purpose, which the DFT code can call a failure.", "run_times": ["relaxations with a learned potential, and not DFT (207 atoms): 61 s on one shared H100.", "search for poses with the learned potential PET-MAD-S 1.6.0 and D3, 2 runs (207 atoms): 2,618 to 2,699 s each on 16 vCPUs (AMD EPYC).", "run in the DFT code that needed more memory, 11 runs: 156 to 621 s each on 8 vCPUs (AMD EPYC, Intel Xeon).", "r²SCAN+rVV10 first steps from several poses in the DFT code, 4 runs (207 atoms): 903 to 2,205 s each on 16 vCPUs (AMD EPYC, Intel Xeon).", "r²SCAN+rVV10 relaxation, 5 runs (207 atoms): 425 to 2,140 s each on 16 vCPUs (AMD EPYC, Intel Xeon).", "r²SCAN+rVV10 single point, 3 runs (207 atoms): 470 to 1,206 s each on 32 vCPUs (Intel Xeon).", "rev-vdW-DF2 relaxation (207 atoms): 1,082 s on 16 vCPUs (Intel Xeon).", "rev-vdW-DF2 single point (207 atoms): 146 s on 32 vCPUs (Intel Xeon).", "vdW-DF2 relaxation (207 atoms): 3,103 s on 16 vCPUs (Intel Xeon).", "vdW-DF2 single point (207 atoms): 140 s on 32 vCPUs (AMD EPYC).", "run in the DFT code that needed more memory: 967 s on 16 vCPUs (AMD EPYC)."]}